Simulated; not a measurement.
{"formula": "TlZrF5", "space_group": "P2_1/c", "property": "spin–orbit splittings at the band edges", "method": {"name": "r²SCAN with spin–orbit coupling", "program": "dft", "known_error": "In our tests on 11 semiconductors with no atom heavier than tellurium, r²SCAN's split-off energies were typically 5% under the measured ones (in Carrier and Wei, arXiv:cond-mat/0403409), while its gaps are usually too narrow, and its spin splittings have had only one test against measurement (Sakano et al., arXiv:1205.3005)."}, "notes": ["The bands, and so the gap, were made self-consistent with spin–orbit coupling, with no atom moved.", "The crystal has an inversion, which with time reversal keeps every level twofold, so no band's spins are split.", "Coordinates of k are in the reciprocal axes of the conventional cell.", "The remaining notes are on the crystal's structure and ground state.", "The gap of a halide in r²SCAN is typically 25 to 35% too narrow, by our tests.", "With spin–orbit coupling a gap in r²SCAN is usually too narrow, so it needn't be nearer the real one than the gap without."], "values": {"r²SCAN_gap_without_the_coupling_eV": 5.2, "r²SCAN_gap_with_the_coupling_eV": 4.94, "valence_top_at": "near k = (0.33, 0.02, −0.15)", "conduction_bottom_at": "zone-boundary point k = (0.5, 0, 0)", "valence_spin_splitting_meV": 0, "valence_spin_splitting_coefficient_α_eV_Å": 0, "conduction_spin_splitting_meV": 0, "conduction_spin_splitting_coefficient_α_eV_Å": 0}, "structure": {"cell": {"a": 7.311, "b": 7.959, "c": 7.954, "beta": 114.89}, "sites": [["Tl", "4e", 0.0652, 0.0404, 0.3016], ["Zr", "4e", 0.4882, 0.6623, 0.66], ["F", "4e", 0.1955, 0.7073, 0.5974], ["F", "4e", 0.2195, 0.2081, 0.6687], ["F", "4e", 0.3219, 0.0079, 0.9353], ["F", "4e", 0.4811, 0.7106, 0.9314], ["F", "4e", 0.4943, 0.5647, 0.2083]], "relaxed_in": "r²SCAN", "starting_structure": "a measured one from the Crystallography Open Database"}, "ground_state": {"method": "r²SCAN", "program": "dft", "energy_above_hull_meV_per_atom": 0, "magnetic_order": "none"}, "notes_on_the_results": {"notes": ["Without the coupling, the conduction edge at the zone-boundary point k = (0.5, 0, 0) has three levels within 254 meV. With it, the second pair of levels there lies 159 meV higher than the first, and the third 462 meV higher. The closest fit to one threefold level has a split-off energy of 340 meV, with the reverse of the coupling's sign in p orbitals. That doesn't count as a value, since without the coupling another level lies 616 meV higher, and the coupling here may be strong enough to mingle the two.", "Without the coupling, the valence edge isn't a threefold level that lies clear of the other bands, so it gets no split-off energy."]}, "run_times": {"this_property": ["r²SCAN+SOC single point with band energies (28 atoms, 24 k-points, with a search for the band edges over many further k-points): 32 s on 16 vCPUs (AMD EPYC)."]}}